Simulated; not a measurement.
{"formula": "Rb2PbRhCl8", "space_group": "P-1", "property": "magnetic ground state among collinear orders", "method": {"name": "r²SCAN+rVV10", "program": "dft", "known_error": "On insulators without a U in our tests, it told rightly whether a magnet has a net moment or is an antiferromagnet in 124 of 135, missed measured ordered moments by 0.4 μB on average, and gave an order to 9 of 22 that really have none. Its competing phases and elements may have used any of our builds. Put on one zero, their energies agreed within 0.13 meV per atom in nine of ten, but about one magnetic run in fifty ended in another state."}, "notes": ["The moments are spins alone, and a site's is that within a sphere whose radius is about 0.4 of its atom's shortest bond.", "A label such as Cl2 counts that element's sites, in the structure's order.", "The values with spin–orbit coupling rest on a further run, with no atom moved and the spins started along c. All the others leave it out.", "Without spin–orbit coupling, the gap in r²SCAN+rVV10 of a compound of Pb, Bi or Po can be far wider than the real one, as it is in PbTe and Bi₂Te₃."], "caution": "Some of these results are doubtful; see the notes after them.", "values": {"magnetic_order": "antiferromagnetic", "kind_of_order_is_decided_in_this_method": true, "net_moment_μB_per_formula_unit": 0.0, "site_moments_μB": {"Pb": [0.13, -0.13], "Rh": [0.11, -0.11], "Cl2": [0.15, -0.15], "Cl3": [0.05, -0.05], "Cl4": [0.06, -0.06]}, "with_spin_orbit": {"sizes_of_spin_moments_μB": {"Cl": {"from": 0.0, "to": 0.15}}}, "without_it_on_the_same_k_points": {"sizes_of_spin_moments_μB": {"Cl": {"from": 0.0, "to": 0.15}}}, "list_of_orders": [{"order": "the ground state's order (spins opposed in none of the Cl2–Cl2 pairs at 3.99 Å, all at 4.08 Å and none at 7.43 Å)", "energy_meV_per_magnetic_atom": -9.6}, {"order": "spins opposed in none of the Cl2–Cl2 pairs at 3.99 Å, none at 4.08 Å and all at 7.43 Å", "energy_meV_per_magnetic_atom": -9.0}, {"order": "spins opposed in all of the Cl2–Cl2 pairs at 3.99 Å, none at 4.08 Å and all at 7.43 Å", "energy_meV_per_magnetic_atom": -8.6}, {"order": "spins opposed in all of the Cl2–Cl2 pairs at 3.99 Å, none at 4.08 Å and none at 7.43 Å", "energy_meV_per_magnetic_atom": -6.0}, {"order": "parallel spins", "energy_meV_per_magnetic_atom": 0}]}, "structure": {"cell": {"a": 6.363, "b": 7.912, "c": 8.049, "alpha": 77.69, "beta": 72.54, "gamma": 73.39}, "sites": [["Rb", "2i", 0.3742, 0.3189, 0.3681], ["Pb", "1a", 0, 0, 0], ["Rh", "1c", 0, 0.5, 0], ["Cl", "2i", 0.1503, 0.5476, 0.6936], ["Cl", "2i", 0.1795, 0.0175, 0.658], ["Cl", "2i", 0.2495, 0.6447, 0.042], ["Cl", "2i", 0.2677, 0.2249, 0.0154]], "relaxed_in": "r²SCAN+rVV10", "starting_structure": "a calculated one from the Alexandria database"}, "ground_state": {"method": "r²SCAN+rVV10", "program": "dft", "energy_above_hull_meV_per_atom": 92}, "notes_on_the_results": {"notes": ["By their coarse meshes of k-points, the list's energies can be several meV off.", "Spins are opposed in all of the Rh–Rh pairs at 6.36 Å and in none at 7.91 Å. The spins form alternating (100) layers, 5.9 Å apart.", "This is the lowest state found from 22 collinear starts. The list's distances and energies, per Rh, are from rougher runs with fewer k-points, on the structure relaxed from parallel spins. With the full k-points, and relaxed only where that promised a gain, this state lies 9.4 meV per Rh below parallel spins. Relaxing this order promised next to no gain, so its structure is the one to which the parallel start relaxed. The list leaves out the state without moments, which lies at +21."]}}